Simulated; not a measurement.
{"formula": "Sr4Te3I2", "space_group": "C2/m", "property": "orbital make-up of the electronic states", "method": {"name": "r²SCAN+rVV10, with Löwdin's projections of the states", "program": "our DFT code", "known_error": "In our tests on 61 crystals, our DFT code and VASP agreed within 0.05 eV on a centre and 1 point on a share nine times in ten, but another choice of orbitals often changes a share by 10 to 60% of itself, and typically moves a centre by 0.1 eV, or by 0.3 for an early metal's d and 0.7 for a metal's p."}, "notes": ["Our DFT code projects the states on free atoms' orbitals, made orthogonal by Löwdin's method, and our own script averages over energy, so counts and shares are approximate.", "A shell's centre is the mean energy of the middle 80% of its filled states, over all its element's atoms, and its marks are the means around their 10% and 90% points. Its count includes its share of the bonds, so a formally empty shell has one too.", "Energies are from the valence-band top, and states are counted down to −17 eV. A shell may have gaps between its marks, so its centre is a mean and needn't be a level. Weight in a distant band can pull a mark far out, and the centre too.", "The shares of the highest filled and the lowest empty state are means over any states that are degenerate with them. Those within 0.3 eV can differ, since a flatter band nearby can outweigh that state.", "The rest of the states lies in shells that aren't named, such as most elements' outer s, or in no orbital, as between the atoms. Most metals' empty p shells aren't projected on, so their neighbours' counts and shares take in part of that weight.", "The empty d shell of Sr is projected on for the shares, and not for the counts.", "The d shell of Sr is wide enough to take in part of the neighbours' states, so its weight in the filled states can be too high.", "These states are calculated without spin–orbit coupling, which would split I 5p and Te 5p.", "The remaining notes are on the crystal's structure and ground state.", "The gap in r²SCAN+rVV10 is typically 20 to 30% too narrow, by our tests.", "With spin–orbit coupling a gap in r²SCAN+rVV10 is usually too narrow, so it needn't be nearer the real one than the gap without."], "structure": {"cell": {"a": 15.635, "b": 4.7, "c": 11.654, "beta": 120.08}, "sites": [["Sr", "4i", 0.2081, 0, 0.2905], ["Sr", "4i", 0.3961, 0, 0.0969], ["Te", "2a", 0, 0, 0], ["Te", "4i", 0.1958, 0, 0.7993], ["I", "4i", 0.3919, 0, 0.6059]], "relaxed_in": "r²SCAN+rVV10", "starting_structure": "a calculated one from the Alexandria database"}, "values": {"filled_shells": {"Te 5s": {"electrons_per_atom": 1.8, "centre_eV": -9.35, "lower_mark_eV": -9.7, "upper_mark_eV": -9.2}, "Te 5p": {"electrons_per_atom": 5.4, "centre_eV": -0.89, "lower_mark_eV": -1.9, "upper_mark_eV": -0.3}, "I 5p": {"electrons_per_atom": 5.7, "centre_eV": -2.4, "lower_mark_eV": -3.0, "upper_mark_eV": -1.6}}, "shares_within_0.3_eV_of_the_valence_band_top_percent": {"Te 5p": 80, "Sr 4d": 13, "I 5p": 5, "the rest": 2}, "shares_within_0.3_eV_of_the_conduction_band_bottom_percent": {"Sr 4d": 92, "Te 5p": 2, "I 5p": 2, "the rest": 5}, "shares_of_the_highest_filled_state_percent": {"Te 5p": 87, "Sr 4d": 6, "I 5p": 5, "the rest": 1}, "shares_of_the_lowest_empty_state_percent": {"Sr 4d": 94, "I 5p": 2, "the rest": 5}}, "ground_state": {"method": "r²SCAN+rVV10", "program": "our DFT code", "energy_above_hull_meV_per_atom": 50, "magnetic_order": "none"}, "run_times": {"this_property": ["Our DFT code, r²SCAN+rVV10 single point with density of states, 2 runs (9 atoms, 6×6×6 k-mesh, 13×13×13 k-mesh for the density of states): 3.4 to 3.5 min each on 16 vCPUs (Intel Xeon).", "Of these, the runs added for the analysis of the shells (methods run: r²SCAN+rVV10) used 55 vCPU-minutes.", "Of these, the runs added for the analysis of the band edges (methods run: r²SCAN+rVV10) used 55 vCPU-minutes.", "A calculation may also rest on runs that weren't added for it."]}}